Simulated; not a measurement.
{"material": "amorphous Zn₁O₀.₇₃N₀.₁₈ on monolayer WS₂", "family": "amorphous insulators on monolayer channels", "design": {"channel": "WS2", "host": "Zn", "guest": null, "share": 0.3, "nitrogen": 0.2}, "what": "one periodic stack of amorphous Zn₁O₀.₇₃N₀.₁₈ and monolayer WS₂, with two interfaces", "formula": "W12Zn84H8N16O64S24", "method": "A stack is periodic, with one perfect trigonal prismatic sheet of 12 formula units between the two faces of a film of the insulator. The film was melted and quenched alone by the learned potential PET-MAD, with every mass set to 25 u, and four hydrogens on each face, which extra anions balance (two H₂O in an oxide). Restraints kept it within 21 Å, the anions apart, and each hydrogen on an anion near its face. That potential, with D3's dispersion, laid the sheet on the film and set the stack's height. Then r²SCAN+rVV10 relaxed its atoms for up to about eight steps at Γ, and r²SCAN at one other k-point lined up the sheet and the film's middle by the potentials at their atoms. The insulator's edges are medians over 5 cells of the glass alone, which PET-MAD quenched and r²SCAN relaxed. They are from PBE0 with 1/ε∞ of exact exchange, in one snapshot of PET-MAD's zero-point and 300 K vibrations. The sheet is cut from the 2H crystal, as r²SCAN+rVV10 relaxes that. Its edges are the free sheet's in HSE06, each moved as spin–orbit coupling moves r²SCAN's. The code is our DFT code, but for the crystal, the spin–orbit shifts and the glass's ε∞, which are VASP's.", "check_against_measurements": {"summary": "This method failed its check, against 20 barriers for holes by photoemission on MoS₂ and WS₂ of one or more layers. A change of insulator was 1.31 eV off (root mean square), where 0.5 was allowed and predicting no change gives 1.28. The values were 1.0 eV off, and the worst, one each of TiO₂ and ZnO, 2.5 eV. Three changes of channel on silica were 0.95 eV off, against 0.57. Six conduction edges by internal photoemission were from 0.4 eV too low to 1.4 eV too high. These figures are from before hydrogen was tethered to the anions in the melt. The channel's gap, which the barrier for electrons subtracts, is unchecked, as are the density, the permittivity and the bonds.", "properties": {}}, "caveats": ["The barriers rest on the dipoles of the film's faces, which the potential and the assumed amount of hydrogen set, and the standard errors leave that out. The potential feels no long-range field, and nothing keeps a film unpolarised. So a stack's barriers are for the film's middle, between faces whose own can differ by 2 eV. An insulator that is grown on a sheet may meet it quite differently, and its screening of the sheet's gap isn't included.", "A stack has a gap if r²SCAN gives it over 0.3 eV at its one k-point. The others are averaged in, and the mean is unsound if they are the majority.", "By our own rule, a cell is partly crystallised if its cations' strongest Bragg peak is over half a perfect crystal's. Glassy ones have 0.15 to 0.4 of it, and some lie between.", "The hybrid's gaps of these glasses can miss those of real films by about 2 eV either way. Silica's is 9.9 eV against a measured 8.9 (Afanas'ev and Stesmans, 2000).", "The quick quench leaves defects in some films, such as molecules of water, or silicon with under four anions."], "this_stack": {"electron_barrier_ev": 0.384, "hole_barrier_ev": -0.315, "r2scan_gap_at_one_k_point_ev": 0.903}, "mean_of_all_stacks": {"electron_barrier_ev": 0.245, "hole_barrier_ev": -0.177, "percent_with_a_gap": 100.0}, "partly_crystallised": false, "strongest_bragg_peak_of_the_cations": 0.137, "closest_pair_across_without_hydrogen": {"atoms": "S–Zn", "angstrom": 2.62}, "hydrogens_on_no_anion": 0, "oxygens_with_two_or_more_hydrogens": 0, "quench_ps": 16.8, "structure_from_learned_potential": {"lattice_angstrom": [[10.97, 0.0, 0.0], [-5.485, 9.5, 0.0], [0.0, 0.0, 27.452]], "sites_fractional": [["W", 0.1704, 0.6772, 0.0577], ["S", 0.8378, 0.3455, 0.0007], ["S", 0.8368, 0.3445, 0.115], ["W", 0.3375, 0.0121, 0.0572], ["S", 0.0038, 0.678, 0.0009], ["S", 0.005, 0.6785, 0.1149], ["W", 0.1686, 0.1766, 0.0576], ["S", 0.8369, 0.8458, 0.002], ["S", 0.8386, 0.8471, 0.1156], ["W", 0.3369, 0.5133, 0.0582], ["S", 0.0034, 0.1782, 0.0007], ["S", 0.0037, 0.1784, 0.115], ["W", 0.5051, 0.8457, 0.0582], ["S", 0.1701, 0.5108, 0.0008], ["S", 0.1699, 0.5114, 0.1152], ["W", 0.5057, 0.3449, 0.0576], ["S", 0.1702, 0.011, 0.0005], ["S", 0.1719, 0.0125, 0.1149], ["W", 0.6716, 0.68, 0.0589], ["S", 0.3379, 0.3458, 0.0016], ["S", 0.3374, 0.3447, 0.1126], ["W", 0.8369, 0.0125, 0.0582], ["S", 0.5064, 0.679, 0.0021], ["S", 0.5034, 0.6789, 0.1157], ["W", 0.6708, 0.1784, 0.0574], ["S", 0.3379, 0.8448, 0.0009], ["S", 0.337, 0.8447, 0.1141], ["W", 0.8385, 0.5116, 0.0581], ["S", 0.5039, 0.1786, 0.0001], ["S", 0.5046, 0.1782, 0.1141], ["W", 0.0044, 0.8453, 0.0582], ["S", 0.6718, 0.5137, 0.0013], ["S", 0.6722, 0.5133, 0.1144], ["W", 0.0038, 0.3448, 0.058], ["S", 0.6705, 0.0114, 0.0007], ["S", 0.6706, 0.0134, 0.115], ["O", 0.0629, 0.5207, 0.6245], ["O", 0.8889, 0.7847, 0.6724], ["Zn", 0.2883, 0.6872, 0.5286], ["O", 0.302, 0.1721, 0.5409], ["O", 0.2181, 0.3106, 0.6381], ["Zn", 0.6888, 0.2711, 0.8416], ["Zn", 0.0478, 0.9697, 0.6464], ["Zn", 0.1774, 0.4527, 0.2561], ["N", 0.3191, 0.5735, 0.7127], ["Zn", 0.2854, 0.7833, 0.7441], ["Zn", 0.689, 0.6405, 0.4687], ["Zn", 0.9392, 0.0891, 0.3401], ["N", 0.9095, 0.7695, 0.8926], ["Zn", 0.9169, 0.3881, 0.3235], ["Zn", 0.2653, 0.5263, 0.7776], ["Zn", 0.3754, 0.4598, 0.6779], ["O", 0.3757, 0.9936, 0.215], ["Zn", 0.7171, 0.839, 0.2577], ["O", 0.3973, 0.8609, 0.6846], ["Zn", 0.0085, 0.9182, 0.4366], ["N", 0.1638, 0.3096, 0.217], ["O", 0.9951, 0.3583, 0.7203], ["Zn", 0.4449, 0.3668, 0.7778], ["O", 0.9084, 0.673, 0.5628], ["N", 0.5783, 0.6387, 0.4164], ["Zn", 0.6998, 0.8101, 0.3826], ["N", 0.1137, 0.4929, 0.3132], ["N", 0.2337, 0.1931, 0.7936], ["Zn", 0.2022, 0.4224, 0.3589], ["N", 0.0734, 0.6749, 0.7348], ["Zn", 0.1837, 0.5794, 0.8721], ["O", 0.3526, 0.621, 0.5891], ["Zn", 0.4473, 0.8136, 0.3503], ["Zn", 0.3082, 0.1022, 0.8349], ["Zn", 0.7417, 0.4862, 0.5395], ["O", 0.5903, 0.7873, 0.3224], ["O", 0.2554, 0.8282, 0.5703], ["O", 0.0048, 0.0129, 0.5831], ["Zn", 0.5083, 0.1897, 0.2351], ["O", 0.9088, 0.9104, 0.374], ["O", 0.5599, 0.9839, 0.6038], ["N", 0.7933, 0.4654, 0.3384], ["O", 0.3786, 0.7454, 0.8001], ["O", 0.5128, 0.2557, 0.813], ["O", 0.053, 0.1137, 0.4591], ["Zn", 0.7478, 0.1592, 0.3962], ["N", 0.4047, 0.2892, 0.4321], ["O", 0.7031, 0.2394, 0.2441], ["Zn", 0.5077, 0.5988, 0.2919], ["Zn", 0.9561, 0.3952, 0.5242], ["Zn", 0.7957, 0.3165, 0.7237], ["Zn", 0.0384, 0.0883, 0.789], ["O", 0.8831, 0.0197, 0.271], ["Zn", 0.3058, 0.9898, 0.5234], ["O", 0.0944, 0.5898, 0.5056], ["O", 0.6921, 0.9685, 0.4205], ["Zn", 0.387, 0.0302, 0.3424], ["O", 0.7731, 0.0531, 0.5258], ["O", 0.8821, 0.1104, 0.7924], ["Zn", 0.8407, 0.6073, 0.2879], ["Zn", 0.3109, 0.2176, 0.6098], ["O", 0.6868, 0.7816, 0.5826], ["Zn", 0.1209, 0.8799, 0.7434], ["Zn", 0.4433, 0.85, 0.2527], ["Zn", 0.8697, 0.8295, 0.5556], ["O", 0.3163, 0.9646, 0.7749], ["Zn", 0.3922, 0.9018, 0.8365], ["Zn", 0.7028, 0.7291, 0.6482], ["Zn", 0.2172, 0.1714, 0.4092], ["Zn", 0.703, 0.9863, 0.8154], ["O", 0.8383, 0.5156, 0.2221], ["O", 0.5637, 0.1447, 0.3824], ["O", 0.69, 0.6503, 0.2574], ["Zn", 0.2231, 0.8505, 0.4173], ["Zn", 0.5324, 0.3913, 0.8739], ["Zn", 0.5737, 0.1549, 0.5716], ["O", 0.4738, 0.7646, 0.5029], ["Zn", 0.977, 0.3114, 0.7934], ["Zn", 0.8503, 0.5366, 0.4015], ["Zn", 0.1042, 0.8341, 0.8857], ["O", 0.6257, 0.932, 0.2291], ["Zn", 0.8349, 0.0001, 0.4682], ["O", 0.8577, 0.186, 0.6376], ["Zn", 0.0711, 0.6742, 0.5872], ["N", 0.0714, 0.3049, 0.5398], ["O", 0.1445, 0.8865, 0.4767], ["Zn", 0.056, 0.1282, 0.2402], ["O", 0.0609, 0.6666, 0.3959], ["Zn", 0.1812, 0.4355, 0.591], ["O", 0.0338, 0.759, 0.2906], ["O", 0.4321, 0.3282, 0.7103], ["O", 0.2913, 0.9567, 0.8789], ["O", 0.6996, 0.3968, 0.8933], ["O", 0.8146, 0.5566, 0.4667], ["Zn", 0.8537, 0.9045, 0.7253], ["O", 0.0421, 0.6311, 0.8615], ["Zn", 0.1441, 0.6792, 0.3241], ["N", 0.7671, 0.3307, 0.5561], ["O", 0.8489, 0.8307, 0.4845], ["O", 0.0263, 0.0781, 0.7028], ["Zn", 0.4767, 0.4535, 0.3925], ["O", 0.2188, 0.0025, 0.6819], ["O", 0.3696, 0.7995, 0.414], ["Zn", 0.994, 0.6995, 0.4941], ["Zn", 0.5861, 0.3798, 0.6616], ["N", 0.3725, 0.671, 0.8999], ["O", 0.8288, 0.1829, 0.3318], ["O", 0.5728, 0.5031, 0.5274], ["O", 0.389, 0.436, 0.3278], ["Zn", 0.6116, 0.8903, 0.5528], ["Zn", 0.2402, 0.1626, 0.722], ["O", 0.4758, 0.2015, 0.6238], ["O", 0.4665, 0.4909, 0.8315], ["O", 0.783, 0.4418, 0.6735], ["Zn", 0.7232, 0.1911, 0.4981], ["O", 0.3816, 0.6329, 0.2416], ["Zn", 0.4896, 0.1778, 0.4422], ["O", 0.3333, 0.2607, 0.8922], ["Zn", 0.2143, 0.909, 0.2605], ["Zn", 0.4898, 0.6775, 0.843], ["O", 0.4462, 0.1993, 0.3022], ["N", 0.1456, 0.4261, 0.83], ["Zn", 0.9143, 0.1413, 0.5765], ["O", 0.5907, 0.0633, 0.8294], ["Zn", 0.1305, 0.5677, 0.4313], ["Zn", 0.6772, 0.0345, 0.6637], ["O", 0.5049, 0.3475, 0.2073], ["O", 0.6746, 0.8053, 0.8207], ["O", 0.9599, 0.8775, 0.7779], ["Zn", 0.5146, 0.1139, 0.7678], ["Zn", 0.5135, 0.5944, 0.5744], ["Zn", 0.078, 0.3106, 0.4636], ["O", 0.6185, 0.1427, 0.7091], ["N", 0.3292, 0.8538, 0.3065], ["O", 0.5529, 0.5342, 0.6402], ["Zn", 0.5201, 0.9288, 0.459], ["O", 0.8744, 0.2818, 0.4491], ["N", 0.2272, 0.4678, 0.4288], ["Zn", 0.4127, 0.6303, 0.4438], ["Zn", 0.7513, 0.101, 0.2648], ["O", 0.8345, 0.3793, 0.7936], ["Zn", 0.4182, 0.0466, 0.6711], ["Zn", 0.67, 0.523, 0.2045], ["N", 0.5074, 0.0781, 0.4972], ["Zn", 0.4246, 0.3362, 0.4988], ["O", 0.136, 0.2146, 0.3534], ["Zn", 0.84, 0.8055, 0.8348], ["Zn", 0.3791, 0.8041, 0.6173], ["Zn", 0.2449, 0.3308, 0.8449], ["Zn", 0.3346, 0.3322, 0.206], ["O", 0.1599, 0.0492, 0.2743], ["Zn", 0.9899, 0.5733, 0.7939], ["Zn", 0.0272, 0.239, 0.6771], ["Zn", 0.0508, 0.9158, 0.3297], ["Zn", 0.1293, 0.5467, 0.6935], ["Zn", 0.6169, 0.3069, 0.3357], ["Zn", 0.489, 0.7484, 0.7104], ["O", 0.2102, 0.9948, 0.3791], ["Zn", 0.1183, 0.1494, 0.5286], ["Zn", 0.2869, 0.2356, 0.3058], ["Zn", 0.9186, 0.6333, 0.6904], ["Zn", 0.8564, 0.5725, 0.8945], ["Zn", 0.8576, 0.3659, 0.6206], ["O", 0.6793, 0.8682, 0.6949], ["H", 0.7685, 0.3334, 0.2315], ["H", 0.4111, 0.6328, 0.2085], ["H", 0.3646, 0.9791, 0.1802], ["H", 0.9188, 0.5737, 0.202], ["H", 0.4031, 0.7637, 0.9174], ["H", 0.3755, 0.6085, 0.9265], ["H", 0.8778, 0.8043, 0.9217], ["H", 0.308, 0.241, 0.9261]]}, "structure_after_r2scan": {"lattice_angstrom": [[10.97, 0.0, 0.0], [-5.485, 9.5, 0.0], [0.0, 0.0, 27.452]], "sites_fractional": [["W", 0.2, 0.7201, 0.0567], ["S", 0.8682, 0.3887, 0.9994], ["S", 0.8659, 0.3859, 0.1141], ["W", 0.3677, 0.0548, 0.056], ["S", 0.0341, 0.7213, 0.9999], ["S", 0.0346, 0.7213, 0.1144], ["W", 0.1994, 0.2215, 0.0565], ["S", 0.8669, 0.8879, 0.0004], ["S", 0.8682, 0.8896, 0.1148], ["W", 0.3672, 0.5559, 0.0571], ["S", 0.0336, 0.2215, 0.9991], ["S", 0.0338, 0.221, 0.1143], ["W", 0.5357, 0.8888, 0.0568], ["S", 0.1987, 0.5529, 0.0001], ["S", 0.1996, 0.5537, 0.1147], ["W", 0.5337, 0.3871, 0.0563], ["S", 0.1994, 0.054, 0.9996], ["S", 0.2016, 0.0557, 0.1139], ["W", 0.7013, 0.7216, 0.0578], ["S", 0.3671, 0.3899, 0.9996], ["S", 0.3671, 0.3883, 0.1126], ["W", 0.8675, 0.0558, 0.0568], ["S", 0.5369, 0.7221, 0.0007], ["S", 0.5343, 0.7224, 0.1148], ["W", 0.7003, 0.2207, 0.0559], ["S", 0.3677, 0.8868, 0.9992], ["S", 0.3676, 0.8868, 0.1127], ["W", 0.8678, 0.5543, 0.0572], ["S", 0.5334, 0.221, 0.9985], ["S", 0.5343, 0.2202, 0.113], ["W", 0.0338, 0.8879, 0.0572], ["S", 0.7012, 0.5554, 1.0], ["S", 0.6996, 0.5532, 0.1142], ["W", 0.0333, 0.3866, 0.0572], ["S", 0.701, 0.0543, 0.999], ["S", 0.701, 0.056, 0.1142], ["O", 0.0548, 0.5106, 0.6253], ["O", 0.885, 0.7721, 0.6717], ["Zn", 0.2809, 0.6794, 0.5292], ["O", 0.2961, 0.1647, 0.5414], ["O", 0.2117, 0.3005, 0.6391], ["Zn", 0.6788, 0.2514, 0.8425], ["Zn", 0.0426, 0.9605, 0.6464], ["Zn", 0.1728, 0.4467, 0.2551], ["N", 0.3142, 0.564, 0.7144], ["Zn", 0.2812, 0.7658, 0.7471], ["Zn", 0.6819, 0.6344, 0.4688], ["Zn", 0.9318, 0.0865, 0.3405], ["N", 0.8902, 0.7479, 0.8899], ["Zn", 0.9124, 0.3865, 0.3237], ["Zn", 0.2489, 0.4946, 0.7761], ["Zn", 0.3705, 0.4504, 0.6781], ["O", 0.3721, 0.9993, 0.2154], ["Zn", 0.7133, 0.8384, 0.2589], ["O", 0.3888, 0.8475, 0.6865], ["Zn", 0.0008, 0.9106, 0.437], ["N", 0.1608, 0.3078, 0.2118], ["O", 0.9914, 0.3462, 0.7227], ["Zn", 0.4405, 0.3558, 0.779], ["O", 0.9003, 0.6645, 0.5633], ["N", 0.5726, 0.6329, 0.4152], ["Zn", 0.6953, 0.8059, 0.383], ["N", 0.1094, 0.4893, 0.3119], ["N", 0.2261, 0.1873, 0.7924], ["Zn", 0.1964, 0.4182, 0.3585], ["N", 0.0684, 0.6629, 0.7348], ["Zn", 0.1939, 0.5843, 0.8663], ["O", 0.3445, 0.6118, 0.59], ["Zn", 0.4431, 0.8113, 0.3523], ["Zn", 0.2926, 0.0841, 0.8296], ["Zn", 0.7333, 0.4773, 0.5395], ["O", 0.5862, 0.7876, 0.3223], ["O", 0.2473, 0.8192, 0.5716], ["O", 0.9985, 0.0049, 0.5838], ["Zn", 0.5127, 0.1919, 0.2363], ["O", 0.9037, 0.9076, 0.374], ["O", 0.5514, 0.9728, 0.6049], ["N", 0.7874, 0.4616, 0.3393], ["O", 0.3501, 0.724, 0.8085], ["O", 0.5035, 0.2384, 0.8142], ["O", 0.0467, 0.1067, 0.4594], ["Zn", 0.7417, 0.1532, 0.3962], ["N", 0.3983, 0.2806, 0.432], ["O", 0.7055, 0.2326, 0.233], ["Zn", 0.5025, 0.5971, 0.2942], ["Zn", 0.9498, 0.3885, 0.5246], ["Zn", 0.7916, 0.3024, 0.7244], ["Zn", 0.0293, 0.0774, 0.7862], ["O", 0.8802, 0.0196, 0.2705], ["Zn", 0.2982, 0.9807, 0.5243], ["O", 0.0884, 0.5834, 0.5059], ["O", 0.6852, 0.9631, 0.4208], ["Zn", 0.3851, 0.027, 0.3428], ["O", 0.7655, 0.0447, 0.5262], ["O", 0.8737, 0.0971, 0.7985], ["Zn", 0.8374, 0.6081, 0.2911], ["Zn", 0.3057, 0.2097, 0.6099], ["O", 0.6799, 0.7719, 0.5821], ["Zn", 0.1154, 0.8661, 0.7419], ["Zn", 0.4422, 0.8466, 0.2541], ["Zn", 0.8642, 0.8231, 0.5549], ["O", 0.3091, 0.9512, 0.7761], ["Zn", 0.3789, 0.8931, 0.8403], ["Zn", 0.7001, 0.7163, 0.6464], ["Zn", 0.2092, 0.1656, 0.4097], ["Zn", 0.6882, 0.9659, 0.8124], ["O", 0.8399, 0.5184, 0.2236], ["O", 0.5573, 0.139, 0.3836], ["O", 0.6865, 0.6498, 0.2595], ["Zn", 0.2152, 0.8458, 0.4169], ["Zn", 0.5221, 0.3671, 0.876], ["Zn", 0.5656, 0.1445, 0.5719], ["O", 0.4657, 0.7541, 0.5035], ["Zn", 0.9672, 0.2974, 0.7971], ["Zn", 0.8448, 0.532, 0.4026], ["Zn", 0.0871, 0.8189, 0.8827], ["O", 0.6212, 0.9285, 0.2272], ["Zn", 0.8297, 0.9965, 0.4681], ["O", 0.8519, 0.1772, 0.6384], ["Zn", 0.0623, 0.6641, 0.5878], ["N", 0.0651, 0.2967, 0.54], ["O", 0.1374, 0.8796, 0.477], ["Zn", 0.0541, 0.1289, 0.2403], ["O", 0.0554, 0.6616, 0.3952], ["Zn", 0.1748, 0.4256, 0.5913], ["O", 0.0306, 0.7588, 0.2905], ["O", 0.4284, 0.3209, 0.7113], ["O", 0.2736, 0.9523, 0.8802], ["O", 0.6921, 0.3758, 0.8961], ["O", 0.8085, 0.5508, 0.4678], ["Zn", 0.8457, 0.8854, 0.7244], ["O", 0.0373, 0.6212, 0.8609], ["Zn", 0.1414, 0.6769, 0.3236], ["N", 0.7594, 0.3219, 0.5566], ["O", 0.8413, 0.825, 0.4841], ["O", 0.0175, 0.0656, 0.7042], ["Zn", 0.4717, 0.4458, 0.3927], ["O", 0.2127, 0.9918, 0.6823], ["O", 0.3624, 0.7957, 0.415], ["Zn", 0.9882, 0.6931, 0.4952], ["Zn", 0.5804, 0.3691, 0.6619], ["N", 0.3739, 0.6496, 0.9014], ["O", 0.82, 0.1793, 0.3308], ["O", 0.5658, 0.4971, 0.5268], ["O", 0.3823, 0.4295, 0.3273], ["Zn", 0.6049, 0.8814, 0.5532], ["Zn", 0.2362, 0.154, 0.7211], ["O", 0.4683, 0.1901, 0.6247], ["O", 0.463, 0.4737, 0.8345], ["O", 0.7757, 0.4282, 0.6751], ["Zn", 0.7159, 0.1838, 0.498], ["O", 0.3782, 0.6284, 0.2419], ["Zn", 0.4798, 0.1669, 0.4438], ["O", 0.3274, 0.2605, 0.8998], ["Zn", 0.214, 0.9106, 0.262], ["Zn", 0.4811, 0.6593, 0.841], ["O", 0.4461, 0.1982, 0.3022], ["N", 0.1397, 0.4116, 0.8318], ["Zn", 0.9069, 0.1341, 0.5766], ["O", 0.5793, 0.044, 0.8314], ["Zn", 0.1234, 0.5625, 0.4314], ["Zn", 0.6726, 0.023, 0.6636], ["O", 0.5053, 0.3471, 0.2042], ["O", 0.6589, 0.7827, 0.8112], ["O", 0.9548, 0.8644, 0.7774], ["Zn", 0.5084, 0.0982, 0.7683], ["Zn", 0.5052, 0.5859, 0.5741], ["Zn", 0.0745, 0.3052, 0.4642], ["O", 0.6139, 0.1287, 0.7105], ["N", 0.327, 0.8512, 0.3063], ["O", 0.5462, 0.523, 0.6397], ["Zn", 0.5139, 0.9202, 0.4604], ["O", 0.8683, 0.2755, 0.4495], ["N", 0.22, 0.462, 0.4287], ["Zn", 0.406, 0.6223, 0.4437], ["Zn", 0.7486, 0.1, 0.2633], ["O", 0.8253, 0.3649, 0.795], ["Zn", 0.4121, 0.0335, 0.671], ["Zn", 0.6694, 0.5218, 0.2087], ["N", 0.5, 0.0685, 0.4988], ["Zn", 0.4182, 0.3288, 0.499], ["O", 0.1288, 0.2102, 0.3535], ["Zn", 0.8227, 0.7846, 0.8309], ["Zn", 0.3706, 0.7936, 0.6185], ["Zn", 0.2381, 0.3152, 0.848], ["Zn", 0.335, 0.3312, 0.2091], ["O", 0.1569, 0.0503, 0.2741], ["Zn", 0.9827, 0.5587, 0.7931], ["Zn", 0.021, 0.2277, 0.6777], ["Zn", 0.0465, 0.9148, 0.3298], ["Zn", 0.1229, 0.5351, 0.6936], ["Zn", 0.6097, 0.3048, 0.3401], ["Zn", 0.4851, 0.7363, 0.7088], ["O", 0.2064, 0.9914, 0.3785], ["Zn", 0.1118, 0.1401, 0.5288], ["Zn", 0.2835, 0.2286, 0.3086], ["Zn", 0.9131, 0.6198, 0.6903], ["Zn", 0.8464, 0.5527, 0.89], ["Zn", 0.8489, 0.3551, 0.6209], ["O", 0.6743, 0.8554, 0.6935], ["H", 0.7721, 0.3333, 0.2296], ["H", 0.4113, 0.6291, 0.2092], ["H", 0.3586, 0.9878, 0.1807], ["H", 0.926, 0.5858, 0.2079], ["H", 0.4127, 0.7395, 0.9212], ["H", 0.3688, 0.5754, 0.9248], ["H", 0.8541, 0.7798, 0.9184], ["H", 0.2891, 0.176, 0.9193]]}, "definitions": "The barrier for holes is the channel's valence edge less the insulator's, and that for electrons is the insulator's conduction edge less the channel's. By our own rule, the glass's valence edge passes over one filled level for every 20 anions, which in oxides usually puts it 0.2 to 0.7 eV under the highest, and with nitrogen can put it further. Its conduction edge passes over up to as many empty levels that are spread over fewer than ten atoms.", "run_times": ["r²SCAN and HSE06 on the channel in our DFT code, 2 runs (3 to 12 atoms): 22 to 28 s each on 16 vCPUs (AMD EPYC, Intel Xeon).", "melt, quench and vibrations of the glass with PET-MAD, 6 runs (147 atoms): 2,649 to 4,424 s each on 4 vCPUs (AMD EPYC).", "r²SCAN relaxation of the glass in our DFT code, with no result: 371 s on 16 vCPUs (AMD EPYC).", "r²SCAN relaxation of the glass in our DFT code, 5 runs (147 atoms): 238 to 810 s each on 16 vCPUs (AMD EPYC, Intel Xeon).", "levels of the glass in our DFT code, once with HSE06 and twice with dielectric-dependent PBE0, 5 runs (147 atoms): 733 to 990 s each on 16 vCPUs (AMD EPYC).", "melt and quench of the film with PET-MAD, 16 runs (172 atoms): 2,183 to 4,288 s each on 4 vCPUs (AMD EPYC).", "relaxation of the sheet on the film with PET-MAD and D3, 16 runs (208 atoms): 386 to 976 s each on 4 vCPUs (AMD EPYC, Intel Xeon).", "r²SCAN+rVV10 relaxation of the stack in our DFT code, 16 runs (208 atoms): 102 to 219 s each on 16 vCPUs (AMD EPYC, Intel Xeon)."]}